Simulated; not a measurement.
{"formula": "InNbSeS", "space_group": "P3m1", "property": "optical response and colour of a metal", "method": {"name": "r²SCAN", "program": "dft", "known_error": "In our tests on 21 metals, its reflectance near 633 nm missed the measured one by 4 percentage points in the median, but by 19 to 28 in copper, TiN and AuAl₂, and in an earlier test by 38 in VN."}, "notes": ["The spectrum is that of independent particles, without local fields or spin–orbit coupling. The free electrons' damping isn't calculated, but taken as 0.1 eV. The transitions between bands are smeared by 0.1 eV, and their lifetimes, which would smooth peaks and dips, are left out.", "A reflectance is a flat surface's at normal incidence, and the colour is that of its mirror reflection in daylight. They and ε are means over polarisations. The film is free-standing and has that mean ε, and the sunlight is AM1.5G. The sphere is far smaller than the wavelength, and a value for a range is a mean over photon energy. The dip is the lowest clear local minimum from 390 to 750 nm, and its place is only rough.", "The lowest plasmon is taken as the first energy at which ε₁ rises through zero with an ε₂ under 2, or under 5 if that zero is sharp. The strongest peak of energy loss can lie far higher."], "values": {"unscreened_plasma_energy_of_free_electrons_eV": 3.2, "least_unscreened_plasma_energy_over_polarisations_eV": 2.61, "polarisation_of_plasmon_and_onset": "across c", "lowest_plasmon_eV": 3.58, "interband_onset_eV": null, "width_of_clear_window_above_plasmon_eV": 0.0, "reflectance_percent": {"450 nm": 41, "550 nm": 37, "633 nm": 41, "650 nm": 41}, "permittivity_at_633_nm": {"ε1": 4.0, "ε2": 11}, "dip_in_reflectance": {"wavelength_nm": 720, "reflectance_percent": 32}, "interband_ε2": {"0.5 eV": 53, "0.75 eV": 42, "1 eV": 30, "1.25 eV": 10, "1.5 eV": 5.5, "2 eV": 10, "3 eV": 11, "5 eV": 7.8}, "colour_CIELAB": {"L*": 68, "a*": 4, "b*": -4, "C*": 6}, "sunlight_absorbed_by_an_opaque_piece_percent": 53, "daylight_through_a_10_nm_film_percent": 44, "width_of_hyperbolic_range_eV": 0.24, "absorption_of_a_small_sphere_in_water_um2_per_um3": {"400 to 700 nm": 15, "700 to 1350 nm": 8.9}, "mean_interband_ε2_from_800_to_2500_nm": 27}, "structure": {"cell": {"a": 3.385, "c": 9.011}, "sites": [["In", "1a", 0, 0, 0], ["Nb", "1b", "1/3", "2/3", 0.4773], ["Se", "1a", 0, 0, 0.6651], ["S", "1a", 0, 0, 0.3079]], "relaxed_in": "r²SCAN", "starting_structure": "a calculated one from the Open Quantum Materials Database"}, "ground_state": {"method": "r²SCAN", "program": "dft", "energy_above_hull_meV_per_atom": 27, "magnetic_order": "none"}, "notes_on_the_results": {"notes": ["The free electrons' plasma energy is 3.20 eV (3.5 across c and 2.6 along c). The plasmon is given for light polarised across c, where the crystal conducts best. That polarisation's ε₁ first rises through zero at 1.69 eV, but with an ε₂ of 6.9 that is too damped to count as a plasmon. The lowest zero that is sharp, or has little loss, is the plasmon at 3.58 eV. By axis, the lowest plasmons are: 3.58 eV (a zero at 1.69 eV is too damped) across c and none under 8 eV (a zero at 0.77 eV is too damped) along c.", "Up to 8 eV, the mean ε₂ of the transitions between bands has 5 peaks, of which the lowest in energy and the most prominent are 52 at 0.5 eV, 12 at 2.9 eV, 14 at 4.3 eV and 12 at 5.7 eV. For light polarised across c, the ε₂ of the transitions between bands is already over 1 at 0.3 eV, the lowest energy that is looked at, so no onset is given. It is over 1 at the plasmon, so no clear window, in which it would stay under 1, opens there.", "At 633 nm, depending on the polarisation, it reflects 44% across c and 34% along c, a contrast of 10 points.", "Between 0.5 and 5 eV, a small sphere of it in water absorbs with its most prominent peak at 3.54 eV, where its cross-section for each volume is 42 μm² per μm³ and ε is −0.52 + 5.1i for the polarisation that absorbs most. By 5 eV that cross-section has risen further, to 54. The sphere's plasmon needs ε₁ near −3.5 and a small ε₂.", "From 1.24 eV to 1.48 eV the crystal is hyperbolic: ε₁ is negative for one polarisation and positive for another, and in both larger in size than ε₂. The loss matters least at 1.29 eV, where ε is −17 + 12i across c and 4.8 + 3.5i along c. Its lower end is set by the positive ε₁, and just beyond it ε is 3.9 + 4.1i along c. Its upper end is set by the negative ε₁, and just beyond it ε is −7.3 + 7.6i across c."]}, "run_times": {"this_property": ["r²SCAN single point with independent-particle optics (4 atoms, 845 k-points, 56 bands, k·p interpolation between the k-points): 50 s on 4 vCPUs (AMD EPYC)."]}}